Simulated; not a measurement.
{"film": "RuAl", "face": "RuAl(100)", "precursor": "Ru(tmm)(CO)3", "co_reactants": ["Al(CH3CH(CH2)CH3)3"], "abbreviations": {"CH3CH(CH2)CH3": "isobutyl, C4H9", "tmm": "trimethylenemethane, C4H6"}, "about": "A calculated cycle of thermal atomic layer deposition (ALD), in growth on one face of the film itself, so it says nothing of nucleation on another material. Its values are calculated, and use a measurement only where they say so. The precursor and the process may never have been tried, and volatility wasn't calculated. * marks an adsorbed species, (g) a gas and (s) a solid. Formulas show which atoms are joined, and no multiple bonds.", "caveat": "In rev-vdW-DF2's tests of this slab with Cl, CO and an adatom, a finer k-mesh than the energies' moved an energy of adsorption by up to 0.02 eV (0.9%), a wider cell (where the site was the same) by 0.02 eV (0.9%), and more held layers by 0.02 eV (1.2%), where the percentages are of those energies' mean size.", "series": ["Thermal ALD on RuAl(100) with Al(CH3CH(CH2)CH3)3, in which the metal's precursor changes", "Thermal ALD on RuAl(100) from Ru(tmm)(CO)3, in which the co-reactant changes", "Thermal ALD from Ru(tmm)(CO)3 and Al(CH3CH(CH2)CH3)3, in which the film or its face changes"], "conditions": "Ru(tmm)(CO)3 at 10 Pa for 2 s, then Al(CH3CH(CH2)CH3)3 at 100 Pa for 10 s, each followed by 5 s in vacuum.", "method": {"slab": "The slab was cut from the crystal at rev-vdW-DF2's lattice (a = 2.993 Å), and is 8.8 Å thick, with its lowest 57% of atoms held and Al outermost. In rev-vdW-DF2 it had the lowest surface energy of 8 endings of 5 low-index faces that aren't polar, each in its smallest cell, at chemical potentials midway between those of the film's equilibria with its two neighbouring solids.", "dft": "Plane-wave PAW DFT in our DFT code. Each adsorbed fragment and each step was calculated alone on a slab about 11 to 14 Å wide. Learned potentials proposed poses and paths, and rev-vdW-DF2 gave the structures and the adsorbates' harmonic vibrations. r²SCAN+rVV10, optB88-vdW and RPBE are single points on those. optB88-vdW is close kin to rev-vdW-DF2, so their agreement shows little. RPBE has no dispersion, and can leave a molecule unbound on those structures, which acts as a false barrier to its landing, so its kinetics means little for bulky precursors.", "network": "The steps were listed by rule: the loss of each ligand, the scissions of small fragments, chosen transfers of H and of ligands, and the ways to volatile products. A step outside that list may be faster. A metal complex or silane that any of our cycles doses is taken only in the pose in which it lands, even where a step makes it on the face. Some have a form that is lower by 0.2 to about 2 eV, so such a step can be far too slow. A larger ligand breaks down only by the one or two routes that a rough search with the learned potential PET-MAD found easiest, and takes H in one order. That choice matters: for one Ru precursor, adding other cycles' carbon fragments cut the growth 7 to 600 times, and the precursor's own deposition thousands of times. The co-reactant by itself runs on all this cycle's steps, which depend on the precursor's ligands, so its own deposit, and whether growth counts as self-limited, can differ greatly between cycles on one face.", "rates": "Harmonic transition-state theory, on the adsorbates' own modes less a saddle's lowest, with those under 50 cm⁻¹ raised to that, and ideal gases with their full entropy. There's no tunnelling, and equivalent paths count once. Diffusion and a molecule's landing in its adsorbed state are assumed to have no barrier. An atom joins or leaves a solid, with no barrier, as a bare adatom. On a flat face a lone one usually lies well above the solid, so the last ligand may leave more easily at a real step or island. A metal atom can also do so with one of the face's O, as at a kink, and in a further run with one halogen. Either can give etching, which may or may not be real. Where DFT's layers of a compound film's own elements, or of Al or Zn, gather into islands, atoms also pass straight between those and the solids, which can speed etching as well as growth, though a step's values are a lone adatom's. Other atoms first have to leave theirs.", "simulation": "Our own mean-field rate equations, with 15 sites a nm² and nothing fitted to measurements, ran from the clean face for up to 100 cycles. Residues can go on building up for thousands, so even a growth that isn't marked as still changing may later fall, or stop. By-products never return, one with a metal, Si or B but no C or H leaves no faster than its vapour pressure in that functional allows (where it isn't also a reactant, and the calculated solids and 100 Pa of O2 can make it up; RPBE's is often many powers of ten above the others', and can give false etching), and the face keeps its structure. In a cycle, residues stay on top and block the face, and a solid that their chemical potentials favour is only noted. The precursor was also run by itself, on the steps that all its cycles on this face share, and once more with its metal's carbides, nitrides, oxides and phosphides free to grow and one atomic layer of the film within reach. Any carbon of its own can also become graphite, with no barrier, in a third such run, and in no other. In those three its own O, and its N except on a nitride, are crowded as its other fragments are. No other solid has a surface of its own, so the model can miss the growth of an oxide that ends a real window. The cycles ended sooner only where they repeated exactly, or were very slow to integrate. Any others are marked as still changing if their deposit varied by over 5% plus 0.005 atoms a nm² in the last 30, unless they swing. A swing's mean can depend on the time steps. The metal and each calculated compound of the film's two elements can grow, with no barrier to nucleation or to mixing, though a bare metal atom reaches a compound only through its pure solid, and one atomic layer of the earlier film can react in each cycle, or in the whole of a reactant's run by itself. Many windows rest on that depth. Bare foreign adatoms that are under 1e-20 a site name no solid, unless the face also holds islands of them, or bare carbon chains.", "crowding": "A fragment's binding weakens as in DFT's layers of it, or of one with the same two or more atoms other than H, and steeply beyond the densest, which a small cell can make too sharp for a large ligand. Any other, and NH3, is raised by the layer's spreading pressure times its van der Waals footprint, and if it's volatile by at most its binding. Any attraction in DFT's layers is left out, unless single atoms gather into islands. A gas with a calculated vapour pressure counts as volatile above 1e-4 Pa, a sharp switch that can itself start or stop the growth. Only this cycle's own layers lend their curves, so another cycle on this face may crowd the same fragment differently. A molecule that may lie on top of the layer takes almost no room, so one that evaporates slowly can pile up past a layer. A metal complex's saddle is raised as its reactants are, and any other by the mean of its two sides. There are no hydrogen bonds between unlike species, so NH3 and H2O are hindered too much. In 5678 of our rev-vdW-DF2 calculations of a fragment or a saddle in a layer of another, made after this rule was chosen, the mean rise was 0.52 eV, and 0.80 eV by this rule, whose mean error was 0.50 eV (77% of the rises' mean size). 40% of those layers were of O, CO, Cl or F, and 75% on pure metals. A full layer can jam, since a step's products need their whole size in it, which can give a false lack of growth. Growth can be very sensitive to those sizes: making one residue 7% smaller cut one cycle's a hundredfold, and giving fragments that differ only in H their own sizes, in place of one, moved some onsets by over 200 K, in several functionals alike. The model also assumes that H crowds only H, that bare metal atoms crowd only each other, that a co-reactant's own O, N, halogen, Si, B, Al or Zn species crowd only each other (but for O beside a halide or oxide precursor), and that all the rest crowd each other. In DFT's layers those groups do crowd each other. The assumption stands in for a real layer's defects and for reactions on top of it, so the groups' amounts can add up to more than a real face holds. One further run has a single group. Where a layer was calculated in two cells, and its lone fragment binds more strongly in the wider one than in the narrower, that gain is left out, as is any smaller repulsion."}, "checks_against_measurements": ["This model missed our pass mark against published processes (70% of each outcome right, and temperatures within 50 K, better than guessing their median and 75% in order). So did an earlier version, whose cases guided its changes. It ran at its own doses, on flat faces, and is fitted to no case, but wasn't built blind to any. Growth counted, self-limited or not, at any temperature that the paper tried, unless one foreign solid stayed favoured. The figures are rev-vdW-DF2's. Its new cases are too few for a pass. Of 6 processes that grew the metal, it grew it in 3, but all of those are just old cases with one more dose. In 6 that grew an oxide or a nitride, it grew no metal, but nothing else either. For 7 precursors, its temperatures of decomposition were a mean 219 K from the published ones (42% of the absolute temperature; +162 K with its sign), or 120 K (23%; +40 K) if their carbon can become graphite, against 85 K for guessing their median. Many of the published ones are only upper bounds, and one is disputed. On the old cases, which are no test of the changes, it grew the metal in 19 of the 24 that did (RPBE in 4, and rev-vdW-DF2 in 2 if every adsorbate crowds every other), and wrongly in 3 of the 11 that didn't. It was off by 78 K (16%; +58 K) in 18 lowest reported temperatures of growth, against 47 K for guessing, and by 267 K (50%; +255 K) in 8 of decomposition, or 126 K (24%; +37 K) with graphite, against 86 K. Temperatures outside 50 to 650 °C count as those ends, and without graphite 9 of the 15 precursors didn't decompose below 650 °C. Most of the processes that grew the metal burn the ligands of Ru, Rh or Ir, and none confirms the model's growth from a chloride, or of a silicide or an aluminide.", "Against the tabulated enthalpies of 26 whole reactions of 12 precursors (halides, carbonyls and RuO₄), for each molecule of precursor, the mean absolute error was 1.57 eV (47% of the mean size) in rev-vdW-DF2, 1.59 (47%) in r²SCAN+rVV10, 1.94 (57%) in optB88-vdW and 1.76 (52%) in RPBE. Every one was too far uphill in every method, so the methods' spread doesn't show this error. VASP repeated three of them in all but RPBE, and was a further 0.05 to 0.36 eV uphill (2% to 13% of the error). In rev-vdW-DF2, 93 differences between them of over 0.3 eV (5.1 on average) were 15% off, and 95% had the right sign. So rev-vdW-DF2 missed our pass mark (0.5 eV and 15%). For 3 that burn two precursors' ligands, the mean absolute error was 5.53 eV (8.9% of the mean size) in rev-vdW-DF2, 4.46 (7.1%) in r²SCAN+rVV10, 5.67 (9.1%) in optB88-vdW and 4.88 (7.8%) in RPBE. So rev-vdW-DF2 missed our pass mark (the same).", "Against 15 barriers of small molecules on Ru, Rh, Ir and NiAl, derived from measurements (three are those of functionals that match molecular beams, one of them RPBE), the mean absolute error was 0.41 eV (46% of the mean size) in rev-vdW-DF2, 0.50 (55%) in r²SCAN+rVV10, 0.35 (39%) in optB88-vdW and 0.16 (18%) in RPBE. On average rev-vdW-DF2 put the 7 from the gas 0.56 eV (77%) too low, the 5 splittings on the surface 0.29 eV (31%) too low and the 3 recombinations 0.28 eV (22%) too high. In rev-vdW-DF2, 29 differences between them of over 0.2 eV (0.87 on average) were 58% off, and 86% had the right sign. So rev-vdW-DF2 missed our pass mark (0.2 eV and 25%, with differences under 50% off and 85% right in sign). RPBE met it. Trends between faces are barely tested. No measured case had a halogen, a precursor or a large ligand, or was on Mo or a silicide.", "Against 9 binding energies of H, O and small molecules on Ru, Rh and Ir, derived from measurements, the mean absolute error was 0.33 eV (29% of the mean size) in rev-vdW-DF2, 0.49 (43%) in r²SCAN+rVV10, 0.33 (29%) in optB88-vdW and 0.29 (25%) in RPBE. In rev-vdW-DF2, all of them were too strong. RPBE's error is mostly that of NH₃ and two alkanes, which it binds too weakly or not at all. In rev-vdW-DF2, 7 differences between them of over 0.2 eV (0.61 on average) were 25% off, and 100% had the right sign. So rev-vdW-DF2 missed our pass mark (0.2 eV and 25%, with differences under 50% off and 85% right in sign). Trends between faces are barely tested. No measured case had a halogen, a precursor or a large ligand, or was on Mo or a compound."], "this_network": {"fragments": 65, "steps": {"with a saddle": 94, "with no saddle on their lowest proposed path": 1}, "layers": 14}, "how_steps_are_given": "Each functional's list is the reaction energy and the barrier (electronic, in eV), and log10 of the rate constant per second at 200, 300 and 400 °C. All are for the bare face, and count from reactants that lie apart, so crowding changes them. A rate is the constant times each reactant's coverage, and a landing's is for one site at its dose's pressure. The bonds and the prefactor are rev-vdW-DF2's, and the prefactor goes with the electronic barrier at 300 °C. The lists of fastest steps rank only scissions, chosen transfers and desorption, and not additions or most other reverse steps, which may be faster.", "cycle": {"simulation": "rev-vdW-DF2's at 400 °C", "outcome": "unlimited growth, off the film's composition, with solid C favoured; the co-reactant by itself, from the clean face, goes on depositing its own metal", "its last cycle's balance for each Ru atom, to two figures, without traces but with side reactions, which an endless supply of gas can make huge": "5e+06 Al(CH3CH(CH2)CH3)3(g) + Ru(tmm)(CO)3(g) → 0.11 Ru4Al13(s) + 0.56 RuAl6(s) + 5e+06 Al(s) + 9900 CH3CH(CH3)CH3(g) + 1.5e+07 CH3C(CH2)CH3(g) + 0.11 CH3CCH(g) + 0.065 CH3OH(g) + 0.066 C2H2(g) + 2.8 CO(g) + 7.4e+06 H2(g) + 0.14 CH4(g) + 0.14 H2O(g)", "route": "One closed route along that cycle's net flows, for one unit of RuAl6. Others run beside it, so its net reaction needn't be the balance.", "net": {"reaction": "6 Al(CH3CH(CH2)CH3)3(g) + Ru(tmm)(CO)3(g) → RuAl6(s) + 7 CH3CH(CH3)CH3(g) + 12 CH3C(CH2)CH3(g) + 3 CO(g) + H2(g)", "electronic energy, and free energy at 200, 300 and 400 °C with each gas at 1 bar, in eV": {"rev-vdW-DF2": [1.72, -10.71, -13.1, -15.46], "r²SCAN+rVV10": [2.17, -10.26, -12.65, -15.01], "optB88-vdW": [2.68, -9.75, -12.14, -14.5], "RPBE": [-2.08, -14.51, -16.9, -19.26]}, "agreement": "The functionals agree on the sign at 300 °C, where they differ by up to 4.76 eV, or 35% of its mean size.", "by_other_methods": {"about": "Enthalpy at 298 K, partly from measurement. The gases and the solid's free atoms are in each method, in Gaussians, with rev-vdW-DF2's vibrations. The atoms condense by their elements' measured enthalpies of sublimation (CRC Handbook, 2000), and a compound forms from its elements in rev-vdW-DF2. It has no spin–orbit coupling, whose lowering of a heavy atom would put deposition further downhill. No rate or simulation uses it. Against the tabulated enthalpies of 12 reductions of gaseous halides and oxides by H₂, the mean absolute error was 0.46 eV (20% of the mean size) in ωB97M-V, 0.55 (23%) in ωB97M(2) and 0.35 (15%) in CCSD(T). So ωB97M-V missed our pass mark (0.5 eV and 15%). On the 26 reactions by which the slabs' methods were checked, the mean absolute error was 0.72 eV (21% of the mean size) in ωB97M-V, 0.85 (25%) in ωB97M(2) and 0.32 (9.4%) in CCSD(T). On the 3 that burn ligands, the mean absolute error was 1.68 eV (2.7% of the mean size) in ωB97M-V, 1.68 (2.7%) in ωB97M(2) and 0.32 (2.1%) in CCSD(T) (on the 1 that gave a value). No scored case had Rh or Ir.", "enthalpy_at_25_°C_eV": {"CCSD(T)": 0.84, "ωB97M-V": 1.3, "ωB97M(2)": 1.87}}}, "doses": [{"dose": "Ru(tmm)(CO)3", "sum": "6 Al(s) + Ru(tmm)(CO)3(g) → RuAl6(s) + CH2C(C)CH2* + 3 CO(g) + H2(g)", "steps": [{"step": "Ru(tmm)(CO)3(g) → Ru(tmm)(CO)3*", "rev-vdW-DF2": [-1.53, 0.0, 3.7, 3.7, 3.6], "r²SCAN+rVV10": [-1.53, 0.0, 3.7, 3.7, 3.6], "optB88-vdW": [-1.71, 0.0, 3.7, 3.7, 3.6], "RPBE": [-0.26, 0.0, 1.3, 0.9, 0.7]}, {"step": "Ru(tmm)(CO)3* → Ru(CO)3* + tmm*", "note": "Its top is the highest of several saddles.", "rev-vdW-DF2": [-2.79, 0.27, 10.2, 10.7, 11.0], "r²SCAN+rVV10": [-2.73, 0.34, 9.4, 10.0, 10.5], "optB88-vdW": [-2.75, 0.27, 10.1, 10.6, 11.0], "RPBE": [-2.91, 0.3, 9.8, 10.4, 10.8], "bonds_at_the_saddle": "Ru–C 2.21 Å", "log10_prefactor": 13.0}, {"step": "Ru(CO)3* → Ru(CO)2* + CO*", "rev-vdW-DF2": [0.96, 1.55, -3.7, -0.9, 1.1], "r²SCAN+rVV10": [1.18, 1.76, -6.0, -2.8, -0.6], "optB88-vdW": [0.87, 1.52, -3.4, -0.7, 1.2], "RPBE": [0.83, 1.77, -6.1, -2.9, -0.6], "bonds_at_the_saddle": "Ru–C 3.48 Å", "log10_prefactor": 12.7}, {"step": "Ru(CO)2* → Ru(CO)* + CO*", "rev-vdW-DF2": [1.45, 2.0, -8.7, -5.1, -2.5], "r²SCAN+rVV10": [1.65, 2.22, -11.1, -7.0, -4.2], "optB88-vdW": [1.36, 1.98, -8.6, -5.0, -2.4], "RPBE": [1.35, 2.21, -11.0, -7.0, -4.1], "bonds_at_the_saddle": "Ru–C 3.40 Å", "log10_prefactor": 12.5}, {"step": "Ru(CO)* + tmm* → Ru(tmm)(CO)*", "note": "Its top is the highest of several saddles.", "rev-vdW-DF2": [-0.08, 0.88, 2.3, 3.9, 5.0], "r²SCAN+rVV10": [-0.49, 0.68, 4.5, 5.7, 6.6], "optB88-vdW": [0.12, 0.88, 2.3, 3.9, 5.1], "RPBE": [0.15, 1.17, -0.7, 1.4, 2.9], "bonds_at_the_saddle": "Ru–C 4.03 Å", "log10_prefactor": 11.7}, {"step": "Ru(tmm)(CO)* → Ru(tmm)* + CO*", "rev-vdW-DF2": [1.4, 1.48, -3.1, -0.4, 1.6], "r²SCAN+rVV10": [1.55, 1.55, -3.9, -1.0, 1.1], "optB88-vdW": [1.32, 1.47, -3.0, -0.3, 1.7], "RPBE": [1.22, 1.6, -4.4, -1.4, 0.7], "bonds_at_the_saddle": "Ru–C 2.44 Å", "log10_prefactor": 12.7}, {"step": "Ru(tmm)* → Ru(CH2C(CH)CH2)* + H*", "rev-vdW-DF2": [0.76, 1.69, -4.0, -1.1, 0.9], "r²SCAN+rVV10": [1.13, 1.81, -5.2, -2.1, 0.1], "optB88-vdW": [0.59, 1.74, -4.5, -1.5, 0.6], "RPBE": [0.82, 1.77, -4.8, -1.8, 0.3], "bonds_at_the_saddle": "C–H 1.40 Å", "log10_prefactor": 13.8}, {"step": "Ru(CH2C(CH)CH2)* → Ru* + CH2C(CH)CH2*", "rev-vdW-DF2": [0.09, 0.81, 4.1, 5.6, 6.6], "r²SCAN+rVV10": [0.25, 0.94, 2.7, 4.5, 5.7], "optB88-vdW": [0.0, 0.74, 4.8, 6.2, 7.2], "RPBE": [-0.03, 0.73, 4.9, 6.3, 7.2], "bonds_at_the_saddle": "Ru–C 2.73 Å", "log10_prefactor": 12.7}, {"step": "CH2C(CH)CH2* → CH2C(C)CH2* + H*", "rev-vdW-DF2": [0.48, 1.3, 0.2, 2.5, 4.0], "r²SCAN+rVV10": [0.59, 1.29, 0.3, 2.5, 4.1], "optB88-vdW": [0.44, 1.35, -0.3, 2.0, 3.6], "RPBE": [0.51, 1.43, -1.2, 1.3, 3.0], "bonds_at_the_saddle": "C–H 2.03 Å", "log10_prefactor": 13.9}, {"step": "CO* → CO(g)", "times": "3", "rev-vdW-DF2": [0.86, 0.86, 6.8, 8.2, 9.2], "r²SCAN+rVV10": [0.86, 0.86, 6.7, 8.2, 9.1], "optB88-vdW": [0.88, 0.88, 6.6, 8.0, 9.0], "RPBE": [0.59, 0.59, 9.6, 10.5, 11.1], "log10_prefactor": 15.7}, {"step": "Al(s) → Al*", "times": "6", "reaction_energy_eV": {"rev-vdW-DF2": 0.77, "r²SCAN+rVV10": 1.05, "optB88-vdW": 0.68, "RPBE": 0.73}}, {"step": "2 H* → H2*", "rev-vdW-DF2": [0.34, 1.19, 0.7, 2.8, 4.3], "r²SCAN+rVV10": [0.15, 1.0, 2.8, 4.5, 5.8], "optB88-vdW": [0.44, 1.35, -1.0, 1.4, 3.2], "RPBE": [0.33, 1.31, -0.6, 1.8, 3.5], "bonds_at_the_saddle": "H–H 1.11 Å", "log10_prefactor": 13.3}, {"step": "H2* → H2(g)", "rev-vdW-DF2": [0.05, 0.05, 11.7, 11.7, 11.6], "r²SCAN+rVV10": [0.04, 0.04, 11.8, 11.7, 11.6], "optB88-vdW": [0.06, 0.06, 11.6, 11.6, 11.5], "RPBE": [-0.01, 0.0, 12.3, 12.1, 12.0], "log10_prefactor": 12.1}, {"step": "Ru* → Ru(s)", "reaction_energy_eV": {"rev-vdW-DF2": -1.54, "r²SCAN+rVV10": -1.83, "optB88-vdW": -1.37, "RPBE": -1.11}}, {"step": "1/6 Ru(s) + Al* → 1/6 RuAl6(s)", "times": "6", "reaction_energy_eV": {"rev-vdW-DF2": -1.14, "r²SCAN+rVV10": -1.45, "optB88-vdW": -1.07, "RPBE": -1.1}}]}, {"dose": "Al(CH3CH(CH2)CH3)3", "sum": "6 Al(CH3CH(CH2)CH3)3(g) + CH2C(C)CH2* → 6 Al(s) + 7 CH3CH(CH3)CH3(g) + 12 CH3C(CH2)CH3(g)", "steps": [{"step": "Al(CH3CH(CH2)CH3)3(g) → Al(CH3CH(CH2)CH3)3*", "times": "6", "rev-vdW-DF2": [-1.69, 0.0, 4.8, 4.7, 4.7], "r²SCAN+rVV10": [-1.83, 0.0, 4.8, 4.7, 4.7], "optB88-vdW": [-1.78, 0.0, 4.8, 4.7, 4.7], "RPBE": [0.21, 0.21, -4.2, -3.7, -3.3]}, {"step": "Al(CH3CH(CH2)CH3)3* → Al(CH3CH(CH2)CH3)2* + CH3CH(CH2)CH3*", "times": "6", "rev-vdW-DF2": [0.1, 0.71, 5.9, 7.3, 8.2], "r²SCAN+rVV10": [0.26, 1.01, 2.8, 4.7, 6.0], "optB88-vdW": [0.06, 0.62, 6.9, 8.1, 8.9], "RPBE": [-0.19, 0.34, 9.9, 10.5, 11.0], "bonds_at_the_saddle": "Al–C 3.27 Å", "log10_prefactor": 13.5}, {"step": "Al(CH3CH(CH2)CH3)2* → Al(CH3CH(CH2)CH3)* + CH3CH(CH2)CH3*", "times": "6", "rev-vdW-DF2": [0.31, 0.6, 6.8, 7.9, 8.7], "r²SCAN+rVV10": [0.58, 0.89, 3.7, 5.4, 6.5], "optB88-vdW": [0.34, 0.56, 7.3, 8.3, 9.0], "RPBE": [0.12, 0.57, 7.2, 8.2, 8.9], "bonds_at_the_saddle": "Al–C 3.29 Å", "log10_prefactor": 13.2}, {"step": "Al(CH3CH(CH2)CH3)* → Al* + CH3CH(CH2)CH3*", "times": "6", "rev-vdW-DF2": [-0.26, 0.13, 11.2, 11.4, 11.6], "r²SCAN+rVV10": [-0.08, 0.36, 8.8, 9.4, 9.8], "optB88-vdW": [-0.33, 0.05, 12.0, 12.1, 12.1], "RPBE": [-0.33, 0.23, 10.1, 10.5, 10.8], "bonds_at_the_saddle": "Al–C 3.20 Å", "log10_prefactor": 12.6}, {"step": "CH3CH(CH2)CH3* → CH3C(CH2)CH3* + H*", "times": "11", "rev-vdW-DF2": [0.45, 0.93, 4.1, 5.7, 6.8], "r²SCAN+rVV10": [0.73, 1.0, 3.4, 5.1, 6.3], "optB88-vdW": [0.37, 0.91, 4.3, 5.8, 6.9], "RPBE": [0.59, 0.98, 3.5, 5.2, 6.4], "bonds_at_the_saddle": "C–H 2.07 Å", "log10_prefactor": 13.8}, {"step": "CH3CH(CH2)CH3* + H* → CH3CH(CH3)CH3*", "times": "7", "rev-vdW-DF2": [-0.11, 1.35, -1.5, 1.0, 2.7], "r²SCAN+rVV10": [-0.34, 1.16, 0.5, 2.6, 4.2], "optB88-vdW": [-0.03, 1.51, -3.3, -0.5, 1.5], "RPBE": [-0.25, 1.49, -3.0, -0.3, 1.7], "bonds_at_the_saddle": "C–H 1.53 Å", "log10_prefactor": 12.8}, {"step": "CH3CH(CH3)CH3* → CH3CH(CH3)CH3(g)", "times": "7", "rev-vdW-DF2": [0.37, 0.37, 11.6, 12.1, 12.4], "r²SCAN+rVV10": [0.38, 0.38, 11.5, 12.0, 12.3], "optB88-vdW": [0.44, 0.44, 10.7, 11.4, 11.8], "RPBE": [-0.13, 0.0, 13.0, 13.1, 13.1], "log10_prefactor": 15.3}, {"step": "CH2C(C)CH2* + H* → CH2C(CH)CH2*", "rev-vdW-DF2": [-0.48, 0.82, 4.5, 6.0, 7.1], "r²SCAN+rVV10": [-0.59, 0.7, 5.8, 7.1, 8.0], "optB88-vdW": [-0.44, 0.92, 3.5, 5.2, 6.4], "RPBE": [-0.51, 0.93, 3.4, 5.1, 6.3], "bonds_at_the_saddle": "C–H 2.03 Å", "log10_prefactor": 13.2}, {"step": "CH2C(CH)CH2* + H* → tmm*", "rev-vdW-DF2": [-0.74, 0.81, 4.1, 5.6, 6.7], "r²SCAN+rVV10": [-0.96, 0.63, 6.1, 7.3, 8.1], "optB88-vdW": [-0.68, 0.96, 2.6, 4.3, 5.6], "RPBE": [-0.78, 0.9, 3.2, 4.9, 6.0], "bonds_at_the_saddle": "C–H 1.42 Å", "log10_prefactor": 12.8}, {"step": "tmm* + H* → CH3C(CH2)CH2*", "rev-vdW-DF2": [0.06, 1.0, 2.8, 4.6, 5.9], "r²SCAN+rVV10": [-0.15, 0.82, 4.7, 6.2, 7.2], "optB88-vdW": [0.15, 1.14, 1.3, 3.4, 4.9], "RPBE": [0.03, 1.12, 1.5, 3.5, 5.0], "bonds_at_the_saddle": "C–H 1.55 Å", "log10_prefactor": 13.4}, {"step": "CH3C(CH2)CH2* + H* → CH3C(CH2)CH3*", "rev-vdW-DF2": [0.23, 1.31, -0.8, 1.6, 3.3], "r²SCAN+rVV10": [0.25, 1.42, -2.0, 0.6, 2.4], "optB88-vdW": [0.26, 1.33, -1.1, 1.4, 3.1], "RPBE": [0.26, 1.35, -1.3, 1.2, 2.9], "bonds_at_the_saddle": "C–H 1.70 Å", "log10_prefactor": 13.1}, {"step": "CH3C(CH2)CH3* → CH3C(CH2)CH3(g)", "times": "12", "rev-vdW-DF2": [0.82, 0.82, 8.7, 10.2, 11.2], "r²SCAN+rVV10": [0.66, 0.66, 10.5, 11.6, 12.4], "optB88-vdW": [0.92, 0.92, 7.6, 9.3, 10.5], "RPBE": [0.01, 0.01, 13.0, 13.1, 13.1], "log10_prefactor": 17.4}, {"step": "Al* → Al(s)", "times": "6", "reaction_energy_eV": {"rev-vdW-DF2": -0.77, "r²SCAN+rVV10": -1.05, "optB88-vdW": -0.68, "RPBE": -0.73}}]}]}, "competing_reactions": {"fastest_steps_of_each_reactant_and_ligand": {"Ru(tmm)(CO)3*": [{"step": "Ru(tmm)(CO)3* → Ru(CO)3* + tmm*", "values": "as above"}, {"step": "Ru(tmm)(CO)3* → Ru(tmm)(CO)2* + CO*", "note": "Its top is the highest of several saddles.", "rev-vdW-DF2": [-1.54, 0.36, 8.5, 9.1, 9.5], "r²SCAN+rVV10": [-1.4, 0.45, 7.6, 8.4, 8.9], "optB88-vdW": [-1.54, 0.46, 7.5, 8.2, 8.8], "RPBE": [-1.54, 0.76, 4.3, 5.6, 6.6], "bonds_at_the_saddle": "Ru–C 2.58 Å", "log10_prefactor": 12.3}, {"step": "Ru(tmm)(CO)3* → Ru(tmm)(CO)3(g)", "rev-vdW-DF2": [1.53, 1.53, 1.8, 4.6, 6.5], "r²SCAN+rVV10": [1.53, 1.53, 1.8, 4.6, 6.5], "optB88-vdW": [1.71, 1.71, 0.0, 3.1, 5.2], "RPBE": [0.26, 0.26, 13.0, 13.1, 13.1], "log10_prefactor": 18.1}], "Al(CH3CH(CH2)CH3)3*": [{"step": "Al(CH3CH(CH2)CH3)3* → Al(CH3CH(CH2)CH3)2* + CH3CH(CH2)CH3*", "values": "as above"}, {"step": "Al(CH3CH(CH2)CH3)3* → Al(CH3CH(CH2)CH3)3(g)", "rev-vdW-DF2": [1.69, 1.69, 1.8, 4.8, 6.9], "r²SCAN+rVV10": [1.83, 1.83, 0.3, 3.6, 5.9], "optB88-vdW": [1.78, 1.78, 0.9, 4.1, 6.3], "RPBE": [-0.21, 0.0, 13.0, 13.1, 13.1], "log10_prefactor": 19.7}], "tmm*": [{"step": "tmm* → CH2C(CH)CH2* + H*", "rev-vdW-DF2": [0.74, 1.56, -2.1, 0.5, 2.4], "r²SCAN+rVV10": [0.96, 1.58, -2.4, 0.3, 2.2], "optB88-vdW": [0.68, 1.64, -3.0, -0.2, 1.8], "RPBE": [0.78, 1.68, -3.4, -0.6, 1.4], "bonds_at_the_saddle": "C–H 1.42 Å", "log10_prefactor": 14.2}], "CO*": [{"step": "CO* → CO(g)", "values": "as above"}, {"step": "CO* → C* + O*", "rev-vdW-DF2": [-0.47, 0.68, 4.5, 5.7, 6.5], "r²SCAN+rVV10": [-0.29, 0.87, 2.5, 4.0, 5.1], "optB88-vdW": [-0.59, 0.61, 5.3, 6.3, 7.0], "RPBE": [-0.27, 1.0, 1.1, 2.9, 4.1], "bonds_at_the_saddle": "C–O 2.13 Å", "log10_prefactor": 11.7}], "CH3CH(CH2)CH3*": [{"step": "CH3CH(CH2)CH3* → CH3C(CH2)CH3* + H*", "values": "as above"}]}, "the_precursor_alone": {"about": "One dose and purge of the precursor on the clean face at 400 °C, in rev-vdW-DF2's simulation.", "gases_given_off_less_taken_up_per_nm2": {"CO(g)": 3.6, "Ru(tmm)(CO)3(g)": -2.0, "H2(g)": 0.6, "C2H2(g)": 0.041, "CH3C(CH2)CH3(g)": 0.018, "CH3CCH(g)": 0.0053}, "left_on_each_nm2": {"tmm*": 1.2, "Ru(CO)2*": 1.1, "CH2C(C)CH2*": 0.47, "CH2C(CH)CH2*": 0.18}, "one_of_its_routes": "Ru(tmm)(CO)3(g) → Ru(CO)2* + tmm* + CO(g)", "steps": [{"step": "Ru(tmm)(CO)3(g) → Ru(tmm)(CO)3*", "values": "as above"}, {"step": "Ru(tmm)(CO)3* → Ru(CO)3* + tmm*", "values": "as above"}, {"step": "Ru(CO)3* → Ru(CO)2* + CO*", "values": "as above"}, {"step": "CO* → CO(g)", "values": "as above"}]}, "by_thermodynamics": {"about": "Each reactant's most favourable overall reaction by itself or with the film, whatever its rate, among the calculated solids and this network's gases, by rev-vdW-DF2's free energy at 300 °C.", "Ru(tmm)(CO)3": {"reaction": "2 RuAl(s) + Ru(tmm)(CO)3(g) → Al2O3(s) + 3 Ru(s) + 11/2 C(s) + 3/2 CH4(g)", "electronic energy, and free energy at 200, 300 and 400 °C with each gas at 1 bar, in eV": {"rev-vdW-DF2": [-11.11, -10.55, -10.43, -10.3], "r²SCAN+rVV10": [-11.76, -11.2, -11.08, -10.95], "optB88-vdW": [-11.56, -11.0, -10.88, -10.75], "RPBE": [-7.97, -7.41, -7.29, -7.16]}, "agreement": "The functionals agree on the sign at 300 °C, where they differ by up to 3.79 eV, or 38% of its mean size."}, "Al(CH3CH(CH2)CH3)3": {"reaction": "2 RuAl(s) + Al(CH3CH(CH2)CH3)3(g) → Ru2Al3(s) + 21/4 C(s) + 27/4 CH4(g)", "electronic energy, and free energy at 200, 300 and 400 °C with each gas at 1 bar, in eV": {"rev-vdW-DF2": [-3.47, -7.3, -8.0, -8.69], "r²SCAN+rVV10": [-3.66, -7.48, -8.19, -8.87], "optB88-vdW": [-3.37, -7.19, -7.9, -8.58], "RPBE": [-3.77, -7.59, -8.3, -8.98]}, "agreement": "The functionals agree on the sign at 300 °C, where they differ by up to 0.40 eV, or 5% of its mean size."}}, "decomposition_in_the_gas": {"method": "Single points in Gaussian bases in our DFT code, on PBE0-D3(BJ) structures, for the single steps that a search with the learned potential OrbMol-v2 found likeliest. Saddles have transition-state theory's rates, and bonds that break without one a ceiling, from rejoining at every collision. The rates are for 10 Pa of the vapour in 100 Pa of N2, and are forward ones alone, so less is lost where the products rejoin. Surfaces, chains and routes of several steps aren't counted, and can be far faster. Against 5 measured rates of silanes' and aluminium alkyls' eliminations at high pressure, the rates were off by a mean factor of 18.1 in ωB97M-V, 19.8 in PBE0-D3(BJ) and 86.0 in r²SCAN-D4. As free-energy barriers, in ωB97M-V, 8 differences between them of over 0.2 eV (0.68 on average) were 29% off, and 100% had the right sign. So ωB97M-V missed our pass mark (tenfold, with differences under 50% off and 85% right in sign). No transition metal's rate was checked, nor the slowing at low pressure. These rates aren't in the simulation.", "Ru(tmm)(CO)3": {"fastest_at_400_°C": "Ru(tmm)(CO)3 → Ru(tmm)(CO)2 + CO", "log10 of a ceiling on the calculated channels' forward rate per second at 200, 300 and 400 °C": {"ωB97M-V": [-0.9, 2.5, 4.6], "PBE0-D3(BJ)": [-3.2, 0.6, 3.2], "r²SCAN-D4": [-3.7, 0.2, 2.9], "ωB97M(2)": [-2.6, 1.1, 3.6], "CCSD(T)": [-1.5, 2.0, 4.3]}}, "Al(CH3CH(CH2)CH3)3": {"fastest_at_400_°C": "Al(CH3CH(CH2)CH3)3 → AlH(CH3CH(CH2)CH3)2 + CH3C(CH2)CH3", "doubts": ["Some of these results are doubtful; see the notes after them."], "log10 of the calculated channels' forward rate per second at 200, 300 and 400 °C": {"ωB97M-V": [1.4, 3.6, 5.1], "PBE0-D3(BJ)": [2.2, 4.3, 5.7], "r²SCAN-D4": [3.6, 5.4, 6.4], "ωB97M(2)": [1.1, 3.3, 4.9], "CCSD(T)": [1.1, 3.3, 4.9]}, "notes_on_the_results": {"doubts": ["This molecule is one of the check's. At 140 °C and high pressure, ωB97M-V's rate for single molecules is 280 times too fast."]}}}}, "simulated_growth": {"about": "Simulated every 25 °C. Growth is the metal's atoms a nm² in the last cycle, and counts from 0.15. It's unlimited, as in chemical vapour deposition, if it's over 30 or if a dose of the precursor by itself still deposits over a quarter as much after 200 to 1,900 s of it, on the shared steps, which lack any traps or routes that this cycle's add. That deposit may then still be changing, by tenfold or more. What one reactant deposits otherwise is named at about that share, and etching is a net loss of the metal. Such rates assume an endless supply of gas. Self-limited growth needn't be saturated, since the cycle may clear the residues that stop a reactant by itself. A window is where growth is self-limited, the metal's share of the deposit is within 9 at.% of the film's, the precursor doesn't go on depositing with its residues, and no foreign solid is named. One is named only if it's favoured at the end of every dose (in unlimited growth, of the precursor's), among the elements and the incomplete set of compounds, nearly all binary, that were calculated. The face also has to hold over one atom a nm² of each of its foreign elements, even if only in whole ligands, so a solid may be favoured within a window too. Of several, the one that gains most for each of its atoms is named, though another may be more stable. All four functionals put every checked deposition from a halide, a carbonyl or RuO4 too far uphill, by about half of its enthalpy's mean size, so a lack of growth, or etching, may be false even where they agree.", "doubt": "Any metal from the precursor by itself grows at this compound face's rates, though it would soon cover the face, so such growth may be false. The precursor's carbon has no sink in the model's main runs, so any that stays shuts the face, and limits the growth by assumption. A lack of deposition by the precursor alone, or a window's upper end, is therefore no sign that it's stable. In the other limit, if its carbon can also become graphite with no barrier, which may be too easy, the precursor alone first goes on depositing at 400 °C in rev-vdW-DF2. Only bare C atoms and chains become graphite, so any other fragments can jam the face, and delay that by over 100 K.", "rev-vdW-DF2": {"outcomes": {"50 °C": "no growth of RuAl, with solid C favoured", "75 to 200 °C": "no growth of RuAl, with solid C favoured; the co-reactant by itself, from the clean face, goes on depositing its own metal", "225 to 300 °C": "no growth of RuAl, with solid Al2O3 favoured; the co-reactant by itself, from the clean face, goes on depositing its own metal", "325 to 375 °C": "the cycles deposit an excess of the co-reactant's metal, with solid Al2O3 favoured; the co-reactant by itself, from the clean face, goes on depositing its own metal", "400 to 650 °C": "unlimited growth, off the film's composition, with solid C favoured; the co-reactant by itself, from the clean face, goes on depositing its own metal"}, "°C": [100, 150, 200, 250, 300, 350, 400], "Ru in a cycle": [0, 0, 0, 0, 0, 0.016, 0.22], "Al in a cycle": [0, 0, 0.04, 0.013, 0.55, 24000, 1100000], "Ru from the precursor alone, with no sink for its carbon": [0, 0, 0, 0, 0.0059, 0.022, 0.25], "Ru from the precursor alone, if its residues can form solids, and its carbon graphite, with no barrier": [0, 0, 0, 0, 0.0059, 0.023, 0.21], "atoms from Al(CH3CH(CH2)CH3)3 alone, in one dose after a long exposure of the clean face": [8.3, 240, 4300, 46000, 340000, 1900000, 6800000], "still_changing_in_the_last_cycle": "225 to 250 °C", "C left in broken ligands by its first dose": [0, 0.0054, 0.028, 0.059, 0.18, 0.76, 2.7], "at_300_°C_where_the_cycles_give_no_growth": {"left_on_each_nm2": {"Al*": 8.0, "Ru(CO)2*": 3.7}, "most_limiting_step": "Ru(CO)2* → Ru(CO)* + CO*, in the dose and purge of Al(CH3CH(CH2)CH3)3. Its barrier on the bare face is 2.00 eV. Made ten times faster both ways, it raises the growth a few cycles later from 0.00088 to 0.0073, the most of 14 tried that pile up no residue. Over the last 20 of 200 more cycles the mean growth is 0.0066 with that haste, and 0.00088 without."}}, "r²SCAN+rVV10": {"outcomes": {"50 °C": "no growth of RuAl, with solid C favoured", "75 to 250 °C": "no growth of RuAl, with solid C favoured; the co-reactant by itself, from the clean face, goes on depositing its own metal", "275 °C": "no growth of RuAl, with solid Al2O3 favoured; the co-reactant by itself, from the clean face, goes on depositing its own metal", "300 to 400 °C": "the cycles deposit an excess of the co-reactant's metal, with solid Al2O3 favoured; the co-reactant by itself, from the clean face, goes on depositing its own metal", "425 to 650 °C": "unlimited growth, off the film's composition, with solid C favoured; the co-reactant by itself, from the clean face, goes on depositing its own metal"}, "°C": [100, 150, 200, 250, 300, 350, 400], "Ru in a cycle": [0, 0, 0, 0, 0.019, 0.088, 0.045], "Al in a cycle": [0, 0, 0, 0.045, 1200, 53000, 120000], "Ru from the precursor alone, with no sink for its carbon": [0, 0, 0, 0, 0, 0.021, 0.085], "Ru from the precursor alone, if its residues can form solids, and its carbon graphite, with no barrier": [0, 0, 0, 0, 0, 0.021, 0.061], "atoms from Al(CH3CH(CH2)CH3)3 alone, in one dose after a long exposure of the clean face": [1.9, 58, 1400, 18000, 160000, 690000, 1400000], "still_changing_in_the_last_cycle": "250 to 300 °C", "C left in broken ligands by its first dose": [0, 0, 0.011, 0.023, 0.052, 0.19, 0.83], "at_275_°C_where_the_cycles_give_no_growth": {"left_on_each_nm2": {"Al*": 5.7, "Ru(CO)3*": 1.7, "Ru(tmm)*": 1.1, "Ru(CO)2*": 0.25}, "most_limiting_step": "Ru(tmm)* → Ru* + tmm*, in the dose and purge of Al(CH3CH(CH2)CH3)3. Its barrier on the bare face is 1.86 eV. Made ten times faster both ways, it raises the growth a few cycles later from 0.00045 to 0.0042, the most of 4 tried that pile up no residue. Over the last 20 of 200 more cycles the mean growth is 0.0067 with that haste, and 0.00057 without. It makes a bare adatom, which real growth may not need."}}, "optB88-vdW": {"outcomes": {"50 °C": "no growth of RuAl, with solid C favoured", "75 to 175 °C": "no growth of RuAl, with solid C favoured; the co-reactant by itself, from the clean face, goes on depositing its own metal", "200 to 275 °C": "no growth of RuAl, with solid Al2O3 favoured; the co-reactant by itself, from the clean face, goes on depositing its own metal", "300 to 375 °C": "the cycles deposit an excess of the co-reactant's metal, with solid Al2O3 favoured; the co-reactant by itself, from the clean face, goes on depositing its own metal", "400 °C": "the cycles deposit an excess of the co-reactant's metal, off the film's composition, with solid Al2O3 favoured; the co-reactant by itself, from the clean face, goes on depositing its own metal", "425 to 650 °C": "unlimited growth, off the film's composition, with solid C favoured; the co-reactant by itself, from the clean face, goes on depositing its own metal"}, "°C": [100, 150, 200, 250, 300, 350, 400], "Ru in a cycle": [0, 0, 0, 0, 0, 0.022, 0.31], "Al in a cycle": [0, 0, 0.084, 0.022, 1.1, 24000, 790000], "Ru from the precursor alone, with no sink for its carbon": [0, 0, 0, 0.029, 0, 0.012, 0.076], "Ru from the precursor alone, if its residues can form solids, and its carbon graphite, with no barrier": [0, 0, 0, 0.029, 0, 0.013, 0.098], "atoms from Al(CH3CH(CH2)CH3)3 alone, in one dose after a long exposure of the clean face": [3.4, 100, 2000, 24000, 180000, 1100000, 5000000], "still_changing_in_the_last_cycle": "200 to 225 °C", "C left in broken ligands by its first dose": [0, 0, 0.036, 0.091, 0.2, 0.6, 2.3], "at_275_°C_where_the_cycles_give_no_growth": {"left_on_each_nm2": {"Al*": 8.8, "Ru(CO)2*": 3.7, "H*": 0.25, "O*": 0.072}, "most_limiting_step": "Ru(tmm)(CO)2* → Ru(tmm)(CO)* + CO*, in the dose and purge of Al(CH3CH(CH2)CH3)3. Its barrier on the bare face is 1.34 eV. Made ten times faster both ways, it raises the growth a few cycles later from 0.00053 to 0.0043, the most of 14 tried that pile up no residue. Over the last 20 of 200 more cycles the mean growth is 0.0043 with that haste, and 0.00053 without."}}, "RPBE": {"outcomes": {"50 to 500 °C": "no growth of RuAl, with solid C favoured", "525 to 575 °C": "unlimited growth, off the film's composition, with solid C favoured", "600 to 650 °C": "unlimited growth, off the film's composition"}, "°C": [100, 150, 200, 250, 300, 350, 400], "Ru in a cycle": [0, 0, 0, 0, 0, 0, 0], "Al in a cycle": [0, 0, 0, 0, 0, 0, 0], "Ru from the precursor alone, with no sink for its carbon": [0, 0, 0, 0, 0, 0, 0], "Ru from the precursor alone, if its residues can form solids, and its carbon graphite, with no barrier": [0, 0, 0, 0, 0, 0, 0], "C left in broken ligands by its first dose": [0, 0, 0, 0.013, 0.026, 0.07, 0.26], "at_400_°C_where_the_cycles_give_no_growth": {"left_on_each_nm2": {"Ru(CO)2*": 2.5, "Ru(CO)*": 0.26, "CHCC*": 0.23}, "most_limiting_step": "None was confirmed. Making Ru(CO)2* → Ru(CO)* + CO* ten times faster both ways raises the growth a few cycles later from 0.00075 to 0.0014, the most of 1 tried that pile up no residue, but that gain fades. Over the last 20 of 200 more cycles the mean growth is 0.0082 with that haste, and 0.0097 without. No other step was followed so long."}}, "rev-vdW-DF2, if every adsorbate crowds every other": {"50 to 75 °C": "no growth of RuAl, with solid C favoured", "100 to 350 °C": "no growth of RuAl, with solid C favoured; the co-reactant by itself, from the clean face, goes on depositing its own metal", "375 °C": "growth, with solid C favoured; the co-reactant by itself, from the clean face, goes on depositing its own metal", "400 °C": "growth, off the film's composition, with solid C favoured; the co-reactant by itself, from the clean face, goes on depositing its own metal", "425 to 650 °C": "unlimited growth, off the film's composition, with solid C favoured; the co-reactant by itself, from the clean face, goes on depositing its own metal"}}, "one_simulated_cycle": {"about": "Cycle 19 of rev-vdW-DF2's simulation at 400 °C, on each nm². Only the largest amounts are given.", "doses": [{"dose": "Ru(tmm)(CO)3", "gases_given_off_less_taken_up": {"CO(g)": 0.5, "Ru(tmm)(CO)3(g)": -0.22, "H2(g)": 0.21, "C2H2(g)": 0.013, "CH3CCH(g)": 0.0061}, "left_after_its_purge": {"Al*": 8.5, "Ru(CO)2*": 3.5, "CH2C(C)CH2*": 0.17}, "change_in_solids": {"Al(s)": -0.93, "RuAl6(s)": 0.12, "Ru4Al13(s)": 0.022}}, {"dose": "Al(CH3CH(CH2)CH3)3", "gases_given_off_less_taken_up": {"CH3C(CH2)CH3(g)": 3300000, "H2(g)": 1600000, "Al(CH3CH(CH2)CH3)3(g)": -1100000, "CH3CH(CH3)CH3(g)": 2200, "CO(g)": 0.12, "H2O(g)": 0.031, "CH4(g)": 0.03}, "left_after_its_purge": {"Al*": 8.6, "Ru(CO)2*": 3.3, "Ru(CO)*": 0.15}, "change_in_solids": {"Al(s)": 1100000}}]}, "simulated_window_up_to_400_°C": {"rev-vdW-DF2": "none", "r²SCAN+rVV10": "none", "optB88-vdW": "none", "RPBE": "none", "agreement": "No functional has one.", "rev-vdW-DF2, if every adsorbate crowds every other": "none"}}